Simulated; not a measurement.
{"property": "formation energy and charge levels of a defect in a 2D semiconductor or insulator", "host": "monolayer MoSe₂ (2H)", "formula": "MoSe2", "defect": "Si on a site of Mo beside a vacancy on a site of Se", "symbol": "Si_Mo–v_Se", "series": ["Atoms on a site of Mo, beside a vacancy on a site of Se, in monolayer MoSe₂, with what is put in changing", "Monolayers with Si on the site of a cation beside a vacancy on the site of an anion, with the host changing"], "method": "Plane-wave PAW DFT in our DFT code, on a free-standing monolayer that repeats only in its plane, with no symmetry and no vibrations. r²SCAN+rVV10 made 92 rough relaxations in a cell of 48 sites at one k-point, from different sites, remade bonds, random moves and net spins, and from the lowest neutral shapes among 120 relaxations in a learned potential. The search had no starts from the learned potential PET-MAD. In 3,051 other cases its starts gave a neutral form over 0.1 eV (4% of a typical gap) below the other first starts' in 1.0%, and such a form of another defect in 2.4%. That test covered only neutral states. r²SCAN+rVV10 relaxed the lowest few at each charge in the main cell of 108 sites at Γ, and HSE06, which has no dispersion here, relaxed the lowest few of those, and each charge's shape at the next. r²SCAN+rVV10 also tried HSE06's lowest. rev-vdW-DF2 relaxed only r²SCAN+rVV10's lowest, or failing that HSE06's. Each of these three functionals has its own lattice, which is held. Forces were brought under 0.025 eV/Å. The charges from −2 to +2 were tried. The screened hybrid is a single point on HSE06's structure. It is r²SCAN with a share of exact exchange that follows the sheet's calculated screening, from 6% at short range to 100% at long range. Spin–orbit coupling is only in the values that name it, which are single points with any moment along the normal. Each listed charge's lowest state in the main cell was tested by our DFT code's search for lower electronic states. A charged cell is corrected to a lone defect by our own form of the dielectric-slab correction (after Komsa and others, Phys. Rev. X 4, 031044), with r²SCAN+rVV10's static polarisabilities and the far atoms' potentials.", "lab_check_and_known_error": "This kind missed its lab check for levels, sites and ionisation energies, and passed it for the type of doping. The levels were measured by tunnelling in Mo and W dichalcogenides on substrates, while these sheets are free, and are themselves uncertain by 0.1 to 0.35 eV. With spin–orbit shifts added, HSE06's one-electron levels missed 21 measured depths by 0.30 eV on average (14% of the gap, against a mark of 10%), mostly by being shallower, and ordered 87% of clearly different pairs rightly. Its charge transition levels missed 12 by 0.29 eV (15%), the screened hybrid's by 0.27 (14%), and both ordered only 55% rightly. HSE06 had the measured type of doping in 24 of 26 cases, and the site, shape or spin in 10 of 14, some of them measured on thicker crystals, and two hosts' ionisation energies missed by 3% on average. Before doubtful measurements were set aside those were 25 of 29, 10 of 15 and, for three hosts, 6%. No formation energy was checked against a measurement. In r²SCAN+rVV10, and mostly in Mo and W dichalcogenides, a cell about twice as large moved formation energies and levels by 0.02 eV on average (under 1% of the mean energy or gap), though a shallow carrier's can move by 0.2. In that functional VASP repeated 49 formation energies to 0.02 eV on average (0.7% of their mean size), and 99 levels to under 0.01 eV (0.3% of the gap). In 59 cases from across this kind, a search with three times the starts found an HSE06 state that was over 0.1 eV lower (4% of a typical gap) at 10 of 195 charges, by up to 0.85 eV, though at none in a Mo or W dichalcogenide.", "definitions": "A defect counts as named while its guests stay near their sites and no other atom leaves its own by most of a bond. Other defects of the same atoms, such as swaps, weren't searched in full. Charge transition levels are thermodynamic, between the lowest shapes and spins found at each charge, and include the weakly screened energy of charging a sheet in vacuum. Of the band gaps, only the screened hybrid's and G₀W₀'s have that energy too, so a level just beyond another method's edge (a negative depth) can be inside a free sheet's gap. The screened hybrid's depths can be a few tenths of an eV too large, as its gap is mostly wider than G₀W₀'s and lacks spin–orbit coupling. A substrate or a dielectric would narrow the gap, and make donors and acceptors shallower. A carrier spreads over the cell if its mean weight on the outer half of the atoms is over 60% of that on all. A charge that is only such a carrier isn't counted, and a method that doesn't hold a charge has no value for its levels. A defect that is positive at mid-gap acts as a donor, and one that is negative as an acceptor, while a neutral one may still be a deep trap. There two charges are given where a level lies within 0.1 eV, and a neutral defect's spread carrier counts as given up. The screening length is 2π times the in-plane polarisability. One-electron levels are Kohn–Sham eigenvalues above that method's valence band, aligned by the far atoms with no charge correction. They're among the ten bands on either side of the last filled one, less those that spread over the cell. Without spin or spin–orbit coupling each holds two electrons. HSE06's solid reservoirs have r²SCAN+rVV10's cells, which are scaled to its own minimum unless they hold layers, chains or molecules. In a limit that is rich in one of the host's elements, the monolayer sets the other's, and no further compound is considered. A method in which the monolayer is unstable against its elements has no such limits. Heights count from the bent sheet, and nearest atoms are in Å from the defect's middle, with z along the normal. Moments are Hirshfeld's. A small v is a vacancy.", "notes": ["Si_Mo–v_Se(-2) has another spin within 0.05 eV in HSE06, so its spin is undecided.", "Si_Mo–v_Se(-2) has opposed moments in HSE06, which favours them, so it may be a broken-symmetry stand-in for the true spin state. Its largest moment is 1.2 μB there, and 1.0 in r²SCAN+rVV10.", "In HSE06 the level to the charge +2 lies well inside the valence band, and isn't listed."], "host_values": {"lattice_constants_Å": {"HSE06": [3.281], "r²SCAN+rVV10": [3.304], "rev-vdW-DF2": [3.304]}, "bonds_in_HSE06_Å": {"Mo–Se": [2.51]}, "band_gap_eV": {"HSE06": 1.98, "screened hybrid": 2.44, "r²SCAN+rVV10": 1.57, "rev-vdW-DF2": 1.49, "r²SCAN+rVV10 with spin–orbit coupling": 1.46, "G₀W₀ from r²SCAN, on HSE06's structure": 2.18}, "valence_band_from_the_vacuum_eV": {"HSE06": -5.72, "screened hybrid": -5.99, "r²SCAN+rVV10": -5.58, "rev-vdW-DF2": -5.53, "r²SCAN+rVV10 with spin–orbit coupling": -5.48}, "static_screening_length_in_r²SCAN+rVV10_Å": 49.5, "carriers_trapped_by_the_perfect_sheet": {"about": "In the same cells and methods, the sheet with no defect was searched for a pair of holes or of electrons that traps itself, from joined atoms and broken bonds, and in HSE06 for a single carrier, from a few distortions. A positive depth means that they are lower trapped than in the band, and a negative one that the state is metastable. No barrier to trapping was calculated, and none of this was checked against a measurement.", "states": [{"carriers": "an electron", "structure_in_HSE06": "No bond is made or broken. The largest moment is 0.53 μB, on Mo.", "transition": "(0/-1)", "below_the_conduction_band_eV": {"HSE06": -0.29, "screened hybrid": -0.07}}]}, "formation_energy_eV_per_formula_unit": {"HSE06": -2.31, "r²SCAN+rVV10": -2.05, "rev-vdW-DF2": -1.85}}, "formation_energy_when_neutral_eV": {"from diamond-structure Si, bcc Mo and solid Se (P3_121)": {"HSE06": 5.12, "r²SCAN+rVV10": 4.96, "rev-vdW-DF2": 4.87}, "on the two limits": "They are lower bounds, since a guest's own compounds with the host's elements may form first, which can raise them by several eV.", "Mo-rich, with Si from diamond-structure Si": {"HSE06": 3.96, "r²SCAN+rVV10": 3.94, "rev-vdW-DF2": 3.95}, "Se-rich, with Si from diamond-structure Si": {"HSE06": 2.81, "r²SCAN+rVV10": 2.92, "rev-vdW-DF2": 3.02}}, "energy_to_part_it_into_its_two_neutral_defects_eV": {"HSE06": 1.71, "r²SCAN+rVV10": 1.65, "rev-vdW-DF2": 1.51}, "charge_with_the_Fermi_level_at_mid_gap": {"HSE06": "0", "screened hybrid": "0", "r²SCAN+rVV10": "0", "rev-vdW-DF2": "0"}, "charges_stable_within_the_gap": {"HSE06": [1, 0, -1], "screened hybrid": [1, 0, -1]}, "charge_transition_levels": [{"transition": "(+1/0)", "from_the_vacuum_eV": {"HSE06": -5.5, "screened hybrid": -5.47, "r²SCAN+rVV10": -5.47, "rev-vdW-DF2": -5.51, "r²SCAN+rVV10 with spin–orbit coupling": -5.46}, "above_the_valence_band_eV": {"HSE06": 0.22, "screened hybrid": 0.51, "r²SCAN+rVV10": 0.11, "rev-vdW-DF2": 0.02, "r²SCAN+rVV10 with spin–orbit coupling": 0.02}, "below_the_conduction_band_eV": {"HSE06": 1.75, "screened hybrid": 1.92, "r²SCAN+rVV10": 1.46, "rev-vdW-DF2": 1.47, "r²SCAN+rVV10 with spin–orbit coupling": 1.44}}, {"transition": "(0/-1)", "from_the_vacuum_eV": {"HSE06": -4.61, "screened hybrid": -4.6, "r²SCAN+rVV10": -4.62, "rev-vdW-DF2": -4.56, "r²SCAN+rVV10 with spin–orbit coupling": -4.62}, "above_the_valence_band_eV": {"HSE06": 1.12, "screened hybrid": 1.38, "r²SCAN+rVV10": 0.96, "rev-vdW-DF2": 0.97, "r²SCAN+rVV10 with spin–orbit coupling": 0.86}, "below_the_conduction_band_eV": {"HSE06": 0.86, "screened hybrid": 1.05, "r²SCAN+rVV10": 0.62, "rev-vdW-DF2": 0.52, "r²SCAN+rVV10 with spin–orbit coupling": 0.6}}, {"transition": "(-1/-2)", "from_the_vacuum_eV": {"HSE06": -3.6, "screened hybrid": -3.55, "r²SCAN+rVV10": -3.49, "rev-vdW-DF2": -3.39, "r²SCAN+rVV10 with spin–orbit coupling": -3.48}, "above_the_valence_band_eV": {"HSE06": 2.12, "screened hybrid": 2.44, "r²SCAN+rVV10": 2.09, "rev-vdW-DF2": 2.14, "r²SCAN+rVV10 with spin–orbit coupling": 2.0}, "below_the_conduction_band_eV": {"HSE06": -0.15, "screened hybrid": 0.0, "r²SCAN+rVV10": -0.52, "rev-vdW-DF2": -0.65, "r²SCAN+rVV10 with spin–orbit coupling": -0.54}, "notes_on_the_results": {"caution": ["In HSE06 and the screened hybrid the perfect sheet's own level for trapped electrons is deeper than this one or within 0.2 eV of it, so in this step the defect holds them little better, if at all."]}}], "agreement_of_the_methods": "HSE06, r²SCAN+rVV10 and rev-vdW-DF2 agree on the sign of the formation energy from the elements, and span 0.25 eV, or 5% of the largest. HSE06, screened hybrid, r²SCAN+rVV10 and rev-vdW-DF2 agree on its charge at mid-gap. From the vacuum, the 4 functionals' (+1/0) levels span 0.04 eV, or 2% of HSE06's gap. From the vacuum, the 4 functionals' (0/-1) levels span 0.06 eV, or 3% of HSE06's gap. From the vacuum, the 4 functionals' (-1/-2) levels span 0.21 eV, or 11% of HSE06's gap.", "states": [{"charge": 1, "method": "HSE06", "net_spin_μB": 1, "structure": "One Se lies 1.33 Å inwards and 0.41 Å sideways from a site of Se, with 2 Mo at 2.34 Å and 1 Si at 2.38 Å. One Si lies 0.09 Å along the normal and 0.88 Å sideways from a site of Mo, with 5 Se at 2.38 Å and 2 Mo at 2.64 Å. A site of Se is empty, and around it Mo–Mo is 3.51 Å, against 3.28 Å in the perfect sheet.", "largest_moments_μB": ["Mo 0.46", "Mo 0.44", "Mo -0.06"], "Bader_charges_e": ["Se -0.78", "Si +1.70"], "one_electron_levels_in_the_gap_eV": {"HSE06": ["1.15: up, empty, 69% on Mo, 31% on Se", "1.63: up, empty, 52% on Mo, 45% on Se", "1.70: up, empty, 78% on Mo, 21% on Se", "1.82: up, empty, 63% on Mo, 36% on Se", "1.97: up, empty, 62% on Mo, 38% on Se", "0.06: down, filled, 69% on Mo, 29% on Se", "0.85: down, empty, 70% on Mo, 29% on Se", "1.37: down, empty, 71% on Mo, 29% on Se", "1.79: down, empty, 57% on Mo, 40% on Se", "1.95: down, empty, 57% on Mo, 41% on Se"], "r²SCAN+rVV10 with spin–orbit coupling": ["0.03: filled", "0.44: empty", "0.59: empty", "0.78: empty", "1.03: empty", "1.19: empty", "1.23: empty", "1.34: empty", "1.45 (×2): empty"]}, "charge_correction_eV": 0.72, "nearest_atoms": ["Se 0.00 0.39 0.34", "Si 0.00 -1.98 0.12", "Mo -1.75 1.90 -0.02", "Mo 1.75 1.90 -0.02", "Se 1.74 -2.07 1.73", "Se -1.74 -2.07 1.73", "Se 1.67 -2.02 -1.57", "Se -1.67 -2.03 -1.57", "Mo 1.65 -4.04 0.05", "Mo -1.64 -4.04 0.05", "Se -3.29 0.79 -1.65", "Se 3.30 0.79 -1.65", "Se -3.30 0.83 1.65", "Se 3.30 0.83 1.65", "Se -1.66 3.66 1.68", "Se 1.67 3.66 1.68", "Se -1.66 3.69 -1.71", "Se 1.66 3.69 -1.71", "Mo 3.36 -1.09 0.03", "Mo -3.36 -1.09 0.03", "Se 0.00 -4.97 1.71", "Se 0.00 -4.94 -1.63"], "next_states_found": [{"higher_by_eV": {"HSE06": 0.12}, "net_spin_μB": 3, "structure": "One Se lies 1.65 Å inwards and 0.27 Å sideways from a site of Se, with 2 Mo at 2.35 Å and 1 Si at 2.43 Å. One Si lies 0.80 Å sideways from a site of Mo, with 5 Se at 2.37 (×4) and 2.43 Å and 2 Mo at 2.68 Å. A site of Se is empty, and around it Mo–Mo is 3.77 Å, against 3.28 Å in the perfect sheet."}, {"higher_by_eV": {"HSE06": 0.14}, "net_spin_μB": 1, "structure": "One Se lies 1.64 Å inwards and 0.32 Å sideways from a site of Se, with 2 Mo at 2.32 and 2.39 Å and 1 Si at 2.39 Å. One Si lies 0.82 Å sideways from a site of Mo, with 5 Se at 2.37 (×4) and 2.39 Å and 2 Mo at 2.66 Å. A site of Se is empty, and around it Mo–Mo is 3.67 Å, against 3.28 Å in the perfect sheet."}]}, {"charge": 0, "method": "HSE06", "net_spin_μB": 0, "structure": "One Se lies 1.09 Å inwards and 0.35 Å sideways from a site of Se, with 2 Mo at 2.35 Å and 1 Si at 2.41 Å. One Si lies 0.12 Å along the normal and 0.82 Å sideways from a site of Mo, with 5 Se at 2.36 (×4) and 2.41 Å and 2 Mo at 2.68 Å. A site of Se is empty, and around it Mo–Mo is 3.62 Å, against 3.28 Å in the perfect sheet.", "Bader_charges_e": ["Se -0.76", "Si +1.75"], "one_electron_levels_in_the_gap_eV": {"HSE06": ["0.27: filled, 71% on Mo, 28% on Se", "1.44: empty, 71% on Mo, 29% on Se", "1.65: empty, 54% on Mo, 41% on Se, 5% on Si"], "r²SCAN+rVV10 with spin–orbit coupling": ["0.25 (×2): filled", "0.84 (×2): empty", "1.13 (×2): empty"]}, "nearest_atoms": ["Se 0.00 0.67 -0.58", "Si 0.00 -1.70 -0.17", "Mo -1.81 2.05 0.02", "Mo 1.81 2.05 0.02", "Se -1.75 -1.84 -1.75", "Se 1.75 -1.84 -1.75", "Se 1.65 -1.76 1.53", "Se -1.65 -1.76 1.53", "Mo 1.67 -3.79 -0.06", "Mo -1.67 -3.79 -0.06", "Se 1.67 3.86 -1.66", "Se -1.67 3.86 -1.66", "Se -1.66 3.87 1.69", "Se 1.66 3.87 1.69", "Se 3.34 1.01 1.66", "Se -3.34 1.01 1.66", "Se 3.34 1.06 -1.68", "Se -3.34 1.06 -1.68", "Mo 3.38 -0.82 -0.05", "Mo -3.38 -0.82 -0.05", "Se 0.00 -4.72 -1.70", "Se 0.00 -4.68 1.61"], "next_states_found": [{"higher_by_eV": {"HSE06": 0.05}, "net_spin_μB": 2, "structure": "One Se lies 1.65 Å inwards and 0.31 Å sideways from a site of Se, with 2 Mo at 2.32 and 2.37 Å and 1 Si at 2.38 Å. One Si lies 0.80 Å sideways from a site of Mo, with 5 Se at 2.36 (×2) and 2.38 (×3) Å and 2 Mo at 2.68 Å. A site of Se is empty, and around it Mo–Mo is 3.75 Å, against 3.28 Å in the perfect sheet."}]}, {"charge": -1, "method": "HSE06", "net_spin_μB": 1, "structure": "One Se lies 1.65 Å inwards and 0.29 Å sideways from a site of Se, with 2 Mo at 2.34 Å and 1 Si at 2.38 Å. One Si lies 0.78 Å sideways from a site of Mo, with 5 Se at 2.36 (×4) and 2.38 Å and 2 Mo at 2.70 Å. A site of Se is empty, and around it Mo–Mo is 3.83 Å, against 3.28 Å in the perfect sheet.", "largest_moments_μB": ["Mo 0.82", "Mo 0.80", "Mo -0.30", "Mo -0.29", "Mo -0.13", "Se -0.05"], "Bader_charges_e": ["Se -0.76", "Si +1.78"], "one_electron_levels_in_the_gap_eV": {"HSE06": ["0.21: up, filled, 66% on Mo, 32% on Se", "0.31 (×2): up, filled, 67% on Mo, 32% on Se", "1.82: up, empty, 73% on Mo, 27% on Se", "1.97: up, empty, 51% on Mo, 47% on Se", "0.00: down, filled, 64% on Mo, 32% on Se", "0.23: down, filled, 67% on Mo, 32% on Se", "0.52: down, filled, 70% on Mo, 29% on Se", "1.95: down, empty, 72% on Mo, 28% on Se"], "r²SCAN+rVV10 with spin–orbit coupling": ["0.01: filled", "0.13: filled", "0.17: filled", "0.33 (×2): filled", "0.48: filled", "1.30: empty", "1.35: empty"]}, "charge_correction_eV": 0.7, "nearest_atoms": ["Se 0.00 0.45 0.00", "Si 0.00 -1.93 0.00", "Mo 1.91 1.80 0.00", "Mo -1.91 1.80 0.00", "Se 1.70 -2.06 1.64", "Se 1.70 -2.06 -1.64", "Se -1.70 -2.06 1.64", "Se -1.70 -2.06 -1.64", "Mo 1.67 -4.05 0.00", "Mo -1.67 -4.05 0.00", "Se 1.67 3.59 1.69", "Se 1.67 3.59 -1.69", "Se -1.67 3.60 1.69", "Se -1.67 3.60 -1.69", "Se 3.37 0.73 1.70", "Se 3.37 0.73 -1.70", "Se -3.37 0.73 1.70", "Se -3.37 0.73 -1.70", "Mo 3.40 -1.12 0.00", "Mo -3.40 -1.12 0.00", "Se 0.00 -4.96 1.65", "Se 0.00 -4.96 -1.65"], "next_states_found": [{"higher_by_eV": {"HSE06": 0.15}, "net_spin_μB": 1, "structure": "One Si lies 0.21 Å along the normal and 0.66 Å sideways from a site of Mo, with 5 Se at 2.36 (×4) and 2.43 Å and 2 Mo at 2.79 Å. A site of Se is empty, and around it Mo–Mo is 3.54 Å, against 3.28 Å in the perfect sheet. The two sites are 2.52 Å apart. Its moments are opposed (a broken-symmetry state), so this isn't a true gap between multiplets."}, {"higher_by_eV": {"HSE06": 0.3}, "net_spin_μB": 3, "structure": "One Si lies 0.21 Å along the normal and 0.60 Å sideways from a site of Mo, with 5 Se at 2.36 (×3), 2.39 and 2.42 Å and 2 Mo at 2.83 Å. A site of Se is empty, and around it Mo–Mo is 3.63 Å, against 3.28 Å in the perfect sheet. The two sites are 2.52 Å apart."}]}, {"charge": -2, "method": "HSE06", "net_spin_μB": 2, "structure": "One Si lies 0.20 Å along the normal and 0.59 Å sideways from a site of Mo, with 5 Se at 2.37 (×4) and 2.39 Å and 2 Mo at 2.85 Å. A site of Se is empty, and around it Mo–Mo is 3.66 Å, against 3.28 Å in the perfect sheet. The two sites are 2.51 Å apart.", "largest_moments_μB": ["Mo 1.23", "Mo 1.22", "Mo -0.36", "Mo -0.36", "Mo -0.19", "Se 0.06"], "Bader_charges_e": ["Si +1.85"], "one_electron_levels_in_the_gap_eV": {"HSE06": ["0.09: up, filled, 65% on Mo, 31% on Se", "0.27: up, filled, 67% on Mo, 32% on Se", "0.39: up, filled, 71% on Mo, 29% on Se", "0.56: up, filled, 55% on Mo, 40% on Se, 5% on Si", "0.63: up, filled, 66% on Mo, 34% on Se", "0.01: down, filled, 66% on Mo, 32% on Se", "0.20: down, filled, 63% on Mo, 33% on Se", "0.40: down, filled, 70% on Mo, 29% on Se", "0.62: down, filled, 68% on Mo, 30% on Se"], "r²SCAN+rVV10 with spin–orbit coupling": ["0.04: filled", "0.19: filled", "0.24: filled", "0.35: filled", "0.43: filled", "0.59: filled", "0.64: filled", "0.74: filled"]}, "charge_correction_eV": 2.86, "nearest_atoms": ["Si 0.00 -1.24 -0.25", "Se 0.00 1.00 -1.08", "Se 1.62 -1.49 1.46", "Se -1.62 -1.49 1.46", "Se 1.76 -1.64 -1.78", "Se -1.76 -1.64 -1.78", "Mo -1.83 2.29 -0.06", "Mo 1.83 2.29 -0.06", "Mo 1.66 -3.55 -0.07", "Mo -1.66 -3.55 -0.07", "Se -1.65 4.07 1.66", "Se 1.65 4.07 1.66", "Se 3.30 1.21 1.63", "Se -3.30 1.21 1.63", "Mo 3.40 -0.63 -0.09", "Mo -3.40 -0.63 -0.09", "Se 0.00 -4.48 -1.70", "Se 0.00 -4.42 1.60"], "next_states_found": [{"higher_by_eV": {"HSE06": 0.01}, "net_spin_μB": 0, "structure": "One Si lies 0.22 Å along the normal and 0.56 Å sideways from a site of Mo, with 5 Se at 2.37 (×4) and 2.39 Å and 2 Mo at 2.87 Å. A site of Se is empty, and around it Mo–Mo is 3.60 Å, against 3.28 Å in the perfect sheet. The two sites are 2.52 Å apart. Its moments are opposed (a broken-symmetry state), so this isn't a true gap between multiplets."}, {"higher_by_eV": {"HSE06": 0.24}, "net_spin_μB": 2, "structure": "One Se lies 1.65 Å inwards and 0.16 Å sideways from a site of Se, with 2 Mo at 2.36 Å and 1 Si at 2.39 Å. One Si lies 0.66 Å sideways from a site of Mo, with 5 Se at 2.36 (×4) and 2.39 Å and 2 Mo at 2.76 Å. A site of Se is empty, and around it Mo–Mo is 4.08 Å, against 3.28 Å in the perfect sheet. Its moments are opposed (a broken-symmetry state), so this isn't a true gap between multiplets."}]}], "lowest_neutral_shapes_of_the_search": [{"method": "r²SCAN+rVV10, roughly, in the small cell", "above_the_lowest_eV": 0.0, "net_spin_μB": 2, "structure": "One Se lies 1.66 Å inwards and 0.30 Å sideways from a site of Se, with 2 Mo at 2.35 Å and 1 Si at 2.40 Å. One Si lies 0.79 Å sideways from a site of Mo, with 5 Se at 2.37 (×2) and 2.39 (×3) Å and 2 Mo at 2.69 Å. A site of Se is empty, and around it Mo–Mo is 3.77 Å, against 3.30 Å in the perfect sheet."}, {"method": "r²SCAN+rVV10, roughly, in the small cell", "above_the_lowest_eV": 0.05, "net_spin_μB": 0, "structure": "One Se lies 1.19 Å inwards and 0.36 Å sideways from a site of Se, with 2 Mo at 2.35 Å and 1 Si at 2.41 Å. One Si lies 0.10 Å along the normal and 0.83 Å sideways from a site of Mo, with 5 Se at 2.38 (×4) and 2.41 Å and 2 Mo at 2.67 Å. A site of Se is empty, and around it Mo–Mo is 3.65 Å, against 3.30 Å in the perfect sheet."}, {"method": "r²SCAN+rVV10, roughly, in the small cell", "above_the_lowest_eV": 1.08, "net_spin_μB": 0, "structure": "One Si lies 0.37 Å along the normal and 0.75 Å sideways from a site of Mo, with 4 Se at 2.35, 2.40, 2.56 and 2.63 Å and 2 Mo at 2.62 and 2.82 Å. From it, that site's other neighbours are 1 Se at 3.61 Å. A site of Se is empty, and around it Mo–Mo is 3.23 Å, against 3.30 Å in the perfect sheet. The two sites are 2.52 Å apart."}], "run_times": ["r²SCAN+rVV10 single point in our DFT code (48 atoms): 16 s on 4 vCPUs (AMD EPYC).", "r²SCAN+rVV10 rough relaxations of the search, up to eight in turn, in our DFT code, 23 runs (47 atoms): 61 to 1,435 s each on 4 vCPUs (AMD EPYC 9755).", "relaxations with a learned potential, and not DFT (47 atoms): 3 s on one shared H100.", "r²SCAN+rVV10 single point in our DFT code, 7 runs (107 to 108 atoms): 37 to 194 s each on 16 vCPUs (AMD EPYC, AMD EPYC 9755, Intel Xeon Platinum 8488C).", "r²SCAN+rVV10 relaxation in our DFT code, 13 runs (107 atoms): 101 to 327 s each on 16 vCPUs (AMD EPYC 9755, Intel Xeon 6975P-C).", "HSE06 single point in our DFT code (108 atoms): 18 s on one H200.", "HSE06 relaxation in our DFT code, 19 runs (107 atoms): 16 to 54 s each on one H100.", "HSE06 search for a lower electronic state in our DFT code, 6 runs (107 atoms): 45 to 176 s each on one H100.", "r²SCAN+rVV10 search for a lower electronic state in our DFT code, 7 runs (107 atoms): 479 to 1,456 s each on 16 vCPUs (AMD EPYC 9755, Intel Xeon 6975P-C).", "screened hybrid single point in our DFT code (108 atoms): 23 s on one H200.", "screened hybrid single point with a search for a lower electronic state in our DFT code, 5 runs (107 atoms): 54 to 132 s each on one H100.", "rev-vdW-DF2 single point in our DFT code (108 atoms): 30 s on 16 vCPUs (AMD EPYC).", "rev-vdW-DF2 relaxation with a search for a lower electronic state in our DFT code, 5 runs (107 atoms): 122 to 405 s each on 16 vCPUs (AMD EPYC 9755).", "r²SCAN+rVV10 spin–orbit single point in our DFT code (108 atoms): 14 s on one H200.", "r²SCAN+rVV10 spin–orbit single point with a search for a lower electronic state in our DFT code, 5 runs (107 atoms): 38 to 63 s each on one H100."]}